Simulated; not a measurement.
{"formula": "Cs2PbZr3O8", "space_group": "R3m", "property": "relaxed structure and formation energy", "method": {"name": "r²SCAN", "program": "our DFT code", "known_error": "On oxides and halides in our tests, it missed measured formation enthalpies by 0.07 eV per atom and volumes by 1% on average. Its competing phases and elements may have used any of our builds. Put on one zero, their energies agreed within 0.13 meV per atom in nine of ten, but about one magnetic run in fifty ended in another state."}, "notes": ["A learned potential took the relaxation's first steps, and DFT finished it. No distortion of lower symmetry was looked for, except any that an order of spins or orbitals brings, so the crystal may be unstable against one.", "The values with spin–orbit coupling rest on a further run, with no atom moved. All the others leave it out. In our tests on six compounds, our DFT code and VASP differed by 0.01 eV per atom on average in the coupling's effect on the formation energy.", "The hull is built from a list of measured and predicted phases of these elements, in the same method. Most of those were relaxed by a learned potential and then loosely by DFT, which in a few left the potential's cell as it was.", "In our tests the cohesive energies of 22 transition metals missed by 0.4 eV per atom on average, and a compound carries its elements' errors in proportion.", "Without spin–orbit coupling, which lowers free atoms of Tl, Pb, Bi and Po, the cohesive energy is too high.", "A label such as Cs1 counts that element's sites, in the structure's order.", "The formation energy is relative to bcc Cs, fcc Pb, ω-Zr (lower in r²SCAN than its usual form) and O₂ molecules.", "Our list of phases has no other structure of this formula, so none was compared.", "The gap in r²SCAN is typically 20 to 30% too narrow, by our tests.", "With spin–orbit coupling a gap in r²SCAN is usually too narrow, so it needn't be nearer the real one than the gap without."], "structure": {"cell": {"a": 6.518, "c": 21.734}, "sites": [["Cs", "3a", 0, 0, 0], ["Cs", "3a", 0, 0, 0.3652], ["Pb", "3a", 0, 0, 0.5961], ["Zr", "9b", 0.1697, 0.8303, 0.8312], ["O", "3a", 0, 0, 0.2174], ["O", "3a", 0, 0, 0.7872], ["O", "9b", 0.1468, 0.8532, 0.1177], ["O", "9b", 0.176, 0.824, 0.5508]], "relaxed_in": "r²SCAN", "before_relaxation": {"source": "a calculated one from the Alexandria database", "space_group": "R3m", "cell": {"a": 6.604, "c": 21.956}, "sites": [["Cs", "3a", 0, 0, 0], ["Cs", "3a", 0, 0, 0.3673], ["Pb", "3a", 0, 0, 0.5955], ["Zr", "9b", 0.1699, 0.8301, 0.8314], ["O", "3a", 0, 0, 0.218], ["O", "3a", 0, 0, 0.7873], ["O", "9b", 0.1468, 0.8532, 0.1177], ["O", "9b", 0.1767, 0.8233, 0.5513]]}}, "values": {"formation_energy_eV_per_atom": -2.875, "energy_above_hull_meV_per_atom": 50, "cohesive_energy_eV_per_atom": 6.02, "band_gap_eV": 3.96, "gap_is_direct": false, "least_direct_gap_eV": 4.04, "density_g_per_cm3": 5.45, "volume_Å3_per_atom": 19.04, "magnetic_order": "none", "formation_energy_with_spin_orbit_eV_per_atom": -2.86, "band_gap_with_spin_orbit_eV": 3.8, "least_direct_gap_with_spin_orbit_eV": 3.88, "dimensions_of_bonding": 3, "is_polar": true, "nearest_neighbours_Å": {"Zr–O": 2.03, "Pb–O": 2.22, "Cs–O": 2.81}, "neighbours": {"Cs1": "6 O (3 at 3.05 and 3 at 3.08 Å)", "Cs2": "4 O (3 at 2.81 and 1 at 3.21 Å) [CsO₄, with angles of 81 and 132°]", "Pb": "3 O at 2.22 Å [PbO₃ trigonal pyramid]", "Zr": "6 O (2 at 2.03, 1 at 2.14 and 3 at 2.18 Å) [ZrO₆ octahedron, angles 79 to 103°]", "O1": "3 Zr at 2.18 Å and 1 Cs at 3.21 Å", "O2": "3 Zr at 2.14 Å", "O3": "2 Zr at 2.03 Å (104° apart) and 2 Cs at 2.81 and 3.05 Å", "O4": "2 Zr at 2.18 Å, 1 Pb at 2.22 Å and 1 Cs at 3.08 Å"}, "shortest_distances_of_other_pairs_Å": {"Zr–Zr": 3.2, "Cs–Cs": 3.83, "Pb–Zr": 3.9}, "lowest_mixture_of_other_formulas": [{"formula": "ZrO2", "space_group": "P2_1/c", "share_of_atoms": 0.429, "formation_energy_eV_per_atom": -3.742, "structure_is_from": "the Materials Project"}, {"formula": "Cs2ZrO3", "space_group": "Cmcm", "share_of_atoms": 0.429, "formation_energy_eV_per_atom": -2.667, "structure_is_from": "the Materials Project"}, {"formula": "PbO", "space_group": "P4/nmm", "share_of_atoms": 0.143, "formation_energy_eV_per_atom": -1.248, "structure_is_from": "the Materials Project"}], "energy_above_that_mixture_meV_per_atom": 50}, "notes_on_the_results": {"notes": ["Through its 3 O, Pb shares corners with 6 Zr. Through its 6 O, Zr shares edges with 4 Zr, and corners with 2 Pb. That count leaves out Cs.", "No moments survive from a start with parallel spins.", "The band gap is indirect, from the zone-boundary point k = (0, 0.5, 1) to the zone-boundary point k = (0, 0, 1.5). The least direct gap lies at the zone-boundary point k = (0, 0, 1.5). Here k is in the reciprocal axes of the conventional cell."]}, "run_times": {"relaxation_and_ground_state": ["The learned potential PET-MAD, first guess at the structure, which DFT may not use (14 atoms): 12 s on 4 vCPUs (Intel Xeon).", "Our DFT code, r²SCAN single point, 3 runs (14 atoms): from 8 s (25 k-points) to 28 s (196 k-points) on 4 vCPUs (Intel Xeon), summing to 57 s.", "Our DFT code, r²SCAN relaxation (14 atoms, 50 k-points, 6 steps): 25 s on 4 vCPUs (Intel Xeon).", "Our DFT code, r²SCAN single point with band energies, 2 runs (14 atoms, 50 k-points): 13 s (bands at 9 k-points) and 29 s (bands at 29 k-points) on 4 vCPUs (Intel Xeon).", "Our DFT code, r²SCAN+SOC single point with band energies, 2 runs (14 atoms, 25 k-points): 12 s (bands at 9 k-points) and 16 s (with a search for the band edges over many further k-points) on 16 vCPUs (Intel Xeon).", "Together these used 17 vCPU-minutes."]}}